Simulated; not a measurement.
{"material": "amorphous Si₀.₇Hf₀.₃O₂ on GaAs", "family": "amorphous insulators on silicon, germanium and other cubic channels", "design": {"channel": "GaAs", "host": "Si", "guest": "Hf", "share": 0.3, "nitrogen": 0}, "what": "one periodic stack of amorphous Si₀.₇Hf₀.₃O₂ and GaAs(001), with two interfaces", "formula": "Ga48Hf14As40O106Si33", "method": "A stack is periodic, with two abrupt interfaces on GaAs(001), and has no native oxide, interlayer, hydrogen or fixed charge. Both of the channel's faces end in Ga. The insulator has just enough extra anions to take the electrons of the faces' cut bonds. The insulator was melted and quenched between the faces by the learned potential PET-MAD, with every mass set to 25 u, under restraints that keep the channel whole, its back bonds free of anions, the anions apart and the film unpolarised. Then r²SCAN relaxed it for up to about eight steps at one k-point, with the channel's inner planes held, and lined up the two sides by the potentials at their atoms. The insulator's edges are medians over 6 cells of the glass alone, which PET-MAD quenched and r²SCAN relaxed. They are from PBE0 with 1/ε∞ of exact exchange, in one snapshot of PET-MAD's zero-point and 300 K vibrations. The channel's edges are HSE06's at r²SCAN's lattice, with the valence edge raised as spin–orbit coupling raises r²SCAN's. The code is our DFT code, but for the channel's lattice and spin–orbit shift and the glass's ε∞, which are VASP's.", "check_against_measurements": {"summary": "This method failed its check, against internal photoemission from one group on 12 channels and photoemission from seven groups on silicon. Between channels, a change in the insulator's conduction edge over the channel's valence edge was 0.68 eV off (root mean square), where 0.5 was allowed and predicting no change gives 0.70. A change of insulator was 0.69 eV off for electrons, against 0.64, and 0.87 for holes, against 0.92. Without silica, both were about twice as far off as predicting no change. Against internal photoemission, the conduction edges of insulators other than silica lay 0.5 eV too low on silicon, on average, and 0.5 eV too high on germanium. Barriers for holes were 0.7 eV too high on average, and Al₂O₃'s and HfO₂'s on silicon 0.9 to 2.3 eV too high. Nine of the alloy channels weren't compared, SiGe among them. The channel's gap, which the barrier for electrons subtracts, is unchecked, as are the density, the permittivity and the bonds.", "properties": {}}, "caveats": ["The potential feels no long-range field, and it sets where the ions near the interface end up, and so the interface's dipole. Melting eight pairs again in r²SCAN moved their mean barriers by up to 0.7 eV, and the standard errors leave that out.", "A stack has a gap if r²SCAN gives it over 0.3 eV at its one k-point. The others are averaged in, and the mean is unsound if they are the majority.", "By our own rule, a cell is partly crystallised if its cations' strongest Bragg peak is over half a perfect crystal's. Glassy ones have 0.15 to 0.4 of it, and some lie between.", "The hybrid's gaps of these glasses can miss those of real films by about 2 eV either way. Silica's is 9.9 eV against a measured 8.9 (Afanas'ev and Stesmans, 2000)."], "this_stack": {"electron_barrier_ev": 3.084, "hole_barrier_ev": 4.131, "r2scan_gap_at_one_k_point_ev": 1.686}, "mean_of_all_stacks": {"electron_barrier_ev": 3.045, "hole_barrier_ev": 4.17, "percent_with_a_gap": 100.0}, "partly_crystallised": false, "strongest_bragg_peak_of_the_cations": 0.178, "mean_atom_of_the_channel_faces": {"bonds_to_insulator_anions": 1.875, "bonds_to_insulator_cations": 0.125, "bonds_along_the_face": 0.0, "share_with_under_four_bonds": 0.125}, "largest_force_left_ev_angstrom": 0.199, "quench_ps": 13.8, "structure_from_learned_potential": {"lattice_angstrom": [[11.336, 0.0, 0.0], [0.0, 11.336, 0.0], [0.0, 0.0, 34.591]], "sites_fractional": [["Ga", 0.9912, 0.9819, 0.4124], ["Ga", 0.2597, 0.265, 0.4078], ["Ga", 0.0466, 0.5432, 0.4131], ["Ga", 0.2508, 0.7482, 0.4071], ["Ga", 0.4478, 0.9477, 0.4006], ["Ga", 0.757, 0.2739, 0.402], ["Ga", 0.4472, 0.4804, 0.4117], ["Ga", 0.7705, 0.7679, 0.4135], ["As", 0.1246, 0.3841, 0.3693], ["As", 0.3737, 0.1234, 0.3686], ["As", 0.1234, 0.8791, 0.3683], ["As", 0.3707, 0.6226, 0.3655], ["As", 0.6107, 0.3855, 0.3698], ["As", 0.877, 0.1237, 0.3718], ["As", 0.6287, 0.873, 0.371], ["As", 0.8798, 0.6272, 0.3728], ["Ga", 0.0032, 0.2542, 0.3289], ["Ga", 0.248, 0.0024, 0.3273], ["Ga", 0.9973, 0.7507, 0.3287], ["Ga", 0.2479, 0.4988, 0.3262], ["Ga", 0.5014, 0.2484, 0.328], ["Ga", 0.7484, 0.0013, 0.3284], ["Ga", 0.5029, 0.7467, 0.328], ["Ga", 0.7509, 0.5038, 0.3297], ["As", 0.125, 0.125, 0.2868], ["As", 0.375, 0.375, 0.2868], ["As", 0.125, 0.625, 0.2868], ["As", 0.375, 0.875, 0.2868], ["As", 0.625, 0.125, 0.2868], ["As", 0.875, 0.375, 0.2868], ["As", 0.625, 0.625, 0.2868], ["As", 0.875, 0.875, 0.2868], ["Ga", 0.0, 0.0, 0.2458], ["Ga", 0.25, 0.25, 0.2458], ["Ga", 0.0, 0.5, 0.2458], ["Ga", 0.25, 0.75, 0.2458], ["Ga", 0.5, 0.0, 0.2458], ["Ga", 0.75, 0.25, 0.2458], ["Ga", 0.5, 0.5, 0.2458], ["Ga", 0.75, 0.75, 0.2458], ["As", 0.125, 0.375, 0.2048], ["As", 0.375, 0.125, 0.2048], ["As", 0.125, 0.875, 0.2048], ["As", 0.375, 0.625, 0.2048], ["As", 0.625, 0.375, 0.2048], ["As", 0.875, 0.125, 0.2048], ["As", 0.625, 0.875, 0.2048], ["As", 0.875, 0.625, 0.2048], ["Ga", 0.0, 0.25, 0.1639], ["Ga", 0.25, 0.0, 0.1639], ["Ga", 0.0, 0.75, 0.1639], ["Ga", 0.25, 0.5, 0.1639], ["Ga", 0.5, 0.25, 0.1639], ["Ga", 0.75, 0.0, 0.1639], ["Ga", 0.5, 0.75, 0.1639], ["Ga", 0.75, 0.5, 0.1639], ["As", 0.125, 0.125, 0.1229], ["As", 0.375, 0.375, 0.1229], ["As", 0.125, 0.625, 0.1229], ["As", 0.375, 0.875, 0.1229], ["As", 0.625, 0.125, 0.1229], ["As", 0.875, 0.375, 0.1229], ["As", 0.625, 0.625, 0.1229], ["As", 0.875, 0.875, 0.1229], ["Ga", 0.0043, 0.9961, 0.085], ["Ga", 0.257, 0.246, 0.0822], ["Ga", 0.007, 0.4941, 0.0817], ["Ga", 0.2554, 0.7454, 0.0821], ["Ga", 0.4984, 0.0028, 0.0803], ["Ga", 0.7544, 0.2439, 0.0815], ["Ga", 0.5023, 0.4969, 0.0831], ["Ga", 0.759, 0.7442, 0.0816], ["As", 0.1325, 0.3615, 0.0406], ["As", 0.3822, 0.1405, 0.0361], ["As", 0.1272, 0.8746, 0.0446], ["As", 0.3861, 0.6239, 0.041], ["As", 0.6164, 0.3638, 0.0411], ["As", 0.8881, 0.1178, 0.0436], ["As", 0.6272, 0.8719, 0.0438], ["As", 0.904, 0.6323, 0.0407], ["Ga", 0.0323, 0.2066, 0.0001], ["Ga", 0.2476, 0.0032, 0.0051], ["Ga", 0.9905, 0.8171, 0.9934], ["Ga", 0.2597, 0.493, 0.0043], ["Ga", 0.4755, 0.2954, 0.9878], ["Ga", 0.766, 0.9855, 0.0059], ["Ga", 0.5419, 0.723, 0.0024], ["Ga", 0.7584, 0.4996, 0.018], ["O", 0.5756, 0.9375, 0.6855], ["Si", 0.2424, 0.9352, 0.6754], ["Si", 0.3419, 0.7338, 0.7255], ["O", 0.6985, 0.1017, 0.978], ["Si", 0.5322, 0.1194, 0.5762], ["Hf", 0.2303, 0.1259, 0.7484], ["Hf", 0.9555, 0.7584, 0.6791], ["O", 0.2293, 0.2922, 0.7397], ["O", 0.375, 0.0796, 0.7759], ["O", 0.6823, 0.7379, 0.4557], ["Hf", 0.6296, 0.9782, 0.8555], ["O", 0.549, 0.0582, 0.6181], ["O", 0.627, 0.0909, 0.7469], ["O", 0.8663, 0.4141, 0.5144], ["O", 0.9675, 0.0478, 0.9178], ["Si", 0.6082, 0.1106, 0.9425], ["O", 0.5571, 0.2627, 0.5775], ["O", 0.1194, 0.4436, 0.6888], ["O", 0.5423, 0.3146, 0.7363], ["O", 0.1991, 0.7833, 0.8724], ["Si", 0.6878, 0.7318, 0.5017], ["O", 0.539, 0.2348, 0.9449], ["Hf", 0.8985, 0.564, 0.538], ["O", 0.987, 0.8594, 0.5905], ["Si", 0.4322, 0.8888, 0.945], ["Si", 0.7211, 0.9531, 0.5467], ["O", 0.2906, 0.6475, 0.5204], ["Hf", 0.533, 0.3987, 0.7885], ["O", 0.3548, 0.8556, 0.4284], ["O", 0.9261, 0.7386, 0.7343], ["O", 0.823, 0.5268, 0.5881], ["O", 0.0095, 0.6635, 0.877], ["O", 0.6203, 0.5287, 0.6737], ["O", 0.247, 0.4066, 0.8995], ["O", 0.0663, 0.5895, 0.5419], ["O", 0.3845, 0.3843, 0.6661], ["O", 0.3272, 0.3154, 0.5903], ["O", 0.9871, 0.2481, 0.4758], ["O", 0.0933, 0.794, 0.5109], ["O", 0.0927, 0.3538, 0.8039], ["O", 0.7723, 0.5676, 0.7286], ["O", 0.6901, 0.4371, 0.8079], ["Hf", 0.8579, 0.1256, 0.882], ["O", 0.4907, 0.0933, 0.848], ["Hf", 0.2277, 0.1494, 0.5682], ["O", 0.8347, 0.7146, 0.5119], ["O", 0.5343, 0.9301, 0.8035], ["O", 0.8932, 0.8628, 0.4371], ["Si", 0.0864, 0.9933, 0.9351], ["O", 0.1023, 0.2083, 0.6057], ["O", 0.2046, 0.2179, 0.8453], ["Si", 0.1188, 0.5264, 0.6515], ["O", 0.9428, 0.2183, 0.6651], ["O", 0.7934, 0.3364, 0.4472], ["Si", 0.9673, 0.1986, 0.6186], ["O", 0.5022, 0.1533, 0.685], ["O", 0.449, 0.8102, 0.741], ["O", 0.7858, 0.4519, 0.9615], ["O", 0.1813, 0.9874, 0.5761], ["Si", 0.1653, 0.6941, 0.5365], ["O", 0.0783, 0.5518, 0.7597], ["O", 0.2713, 0.6829, 0.7633], ["O", 0.8449, 0.8656, 0.9842], ["O", 0.3986, 0.1065, 0.5611], ["O", 0.0949, 0.1253, 0.7832], ["O", 0.1885, 0.7546, 0.579], ["Si", 0.8851, 0.366, 0.9355], ["O", 0.7109, 0.7967, 0.7462], ["O", 0.445, 0.4055, 0.526], ["O", 0.6722, 0.6216, 0.9887], ["Hf", 0.476, 0.4873, 0.702], ["O", 0.9686, 0.1944, 0.845], ["O", 0.328, 0.8982, 0.9757], ["Hf", 0.5272, 0.6804, 0.8894], ["O", 0.4593, 0.4746, 0.5989], ["O", 0.1263, 0.0826, 0.9734], ["Si", 0.1158, 0.6966, 0.8495], ["Si", 0.7554, 0.5522, 0.6827], ["O", 0.7889, 0.0196, 0.842], ["Si", 0.8527, 0.2932, 0.6914], ["Hf", 0.5868, 0.9133, 0.7431], ["Si", 0.7261, 0.5808, 0.9466], ["O", 0.968, 0.3032, 0.9657], ["O", 0.4691, 0.5697, 0.4541], ["O", 0.8859, 0.9018, 0.6566], ["Hf", 0.4452, 0.571, 0.5076], ["O", 0.0179, 0.477, 0.6225], ["O", 0.3982, 0.3828, 0.8233], ["Si", 0.3061, 0.4952, 0.9303], ["O", 0.9825, 0.4783, 0.4561], ["Hf", 0.0823, 0.3882, 0.7415], ["Si", 0.8855, 0.436, 0.6168], ["Si", 0.4994, 0.0285, 0.6607], ["Si", 0.8824, 0.9375, 0.6117], ["O", 0.1872, 0.5787, 0.8295], ["Si", 0.4581, 0.3606, 0.5694], ["O", 0.3764, 0.6272, 0.6967], ["O", 0.8834, 0.3035, 0.6005], ["O", 0.0873, 0.6605, 0.6621], ["O", 0.1769, 0.1665, 0.4389], ["O", 0.0306, 0.0203, 0.4663], ["Si", 0.3448, 0.4251, 0.6241], ["O", 0.8443, 0.9727, 0.5231], ["O", 0.8162, 0.2798, 0.9076], ["O", 0.9101, 0.0756, 0.6057], ["O", 0.1454, 0.6548, 0.4314], ["O", 0.6353, 0.0658, 0.5489], ["O", 0.7951, 0.6505, 0.7974], ["O", 0.5928, 0.617, 0.8402], ["O", 0.1936, 0.9964, 0.9033], ["Si", 0.6, 0.1943, 0.7169], ["O", 0.6217, 0.5649, 0.9175], ["O", 0.0815, 0.7447, 0.8065], ["O", 0.4887, 0.5286, 0.7579], ["Hf", 0.9508, 0.8736, 0.4932], ["O", 0.3658, 0.3579, 0.4305], ["O", 0.6167, 0.8284, 0.8821], ["Si", 0.7199, 0.5651, 0.8264], ["O", 0.2513, 0.8229, 0.7039], ["O", 0.6493, 0.8526, 0.5232], ["O", 0.9605, 0.4646, 0.9118], ["O", 0.7597, 0.9084, 0.5897], ["O", 0.8102, 0.5474, 0.8621], ["O", 0.2106, 0.5574, 0.9589], ["O", 0.3839, 0.5874, 0.9061], ["O", 0.5085, 0.7682, 0.9526], ["O", 0.3873, 0.8624, 0.9006], ["Si", 0.0837, 0.2141, 0.8199], ["O", 0.9188, 0.3312, 0.7299], ["Si", 0.8027, 0.6908, 0.7528], ["Si", 0.2694, 0.9057, 0.8772], ["O", 0.2374, 0.5156, 0.6254], ["Si", 0.1301, 0.8725, 0.5966], ["O", 0.374, 0.4153, 0.9683], ["O", 0.6074, 0.6298, 0.5204], ["O", 0.309, 0.9518, 0.8352], ["O", 0.1592, 0.1591, 0.5166], ["O", 0.5103, 0.0057, 0.9457], ["Si", 0.4223, 0.0194, 0.8152], ["Hf", 0.2407, 0.3881, 0.8434], ["O", 0.3639, 0.9798, 0.6555], ["O", 0.6782, 0.0867, 0.9022], ["O", 0.076, 0.8606, 0.9511], ["O", 0.7226, 0.2408, 0.696], ["Si", 0.9095, 0.3673, 0.4723], ["O", 0.8263, 0.4256, 0.6639], ["O", 0.1468, 0.8907, 0.6432], ["Si", 0.0933, 0.1535, 0.4755], ["Si", 0.9059, 0.5835, 0.8936], ["Si", 0.1548, 0.6401, 0.7841], ["O", 0.8278, 0.654, 0.6613], ["O", 0.837, 0.6527, 0.9288], ["O", 0.1894, 0.0419, 0.7007]]}, "structure_after_r2scan": {"lattice_angstrom": [[11.336, 0.0, 0.0], [0.0, 11.336, 0.0], [0.0, 0.0, 34.591]], "sites_fractional": [["Ga", 0.9852, 0.9739, 0.4118], ["Ga", 0.258, 0.2559, 0.4065], ["Ga", 0.0427, 0.5406, 0.413], ["Ga", 0.2504, 0.7437, 0.4071], ["Ga", 0.4475, 0.9464, 0.4002], ["Ga", 0.7537, 0.2677, 0.3998], ["Ga", 0.447, 0.4721, 0.4114], ["Ga", 0.768, 0.7579, 0.4112], ["As", 0.1225, 0.3807, 0.3701], ["As", 0.3731, 0.1189, 0.3671], ["As", 0.1215, 0.8751, 0.3685], ["As", 0.3719, 0.6188, 0.3661], ["As", 0.6093, 0.383, 0.3688], ["As", 0.8757, 0.1184, 0.3712], ["As", 0.6278, 0.8708, 0.3708], ["As", 0.8806, 0.6228, 0.3711], ["Ga", 0.002, 0.2526, 0.3289], ["Ga", 0.2452, 0.9985, 0.3271], ["Ga", 0.9972, 0.749, 0.328], ["Ga", 0.2463, 0.4972, 0.3268], ["Ga", 0.4998, 0.2467, 0.3273], ["Ga", 0.7463, 0.9987, 0.328], ["Ga", 0.5009, 0.745, 0.328], ["Ga", 0.7501, 0.5012, 0.329], ["As", 0.125, 0.125, 0.2868], ["As", 0.375, 0.375, 0.2868], ["As", 0.125, 0.625, 0.2868], ["As", 0.375, 0.875, 0.2868], ["As", 0.625, 0.125, 0.2868], ["As", 0.875, 0.375, 0.2868], ["As", 0.625, 0.625, 0.2868], ["As", 0.875, 0.875, 0.2868], ["Ga", 0.0, 0.0, 0.2458], ["Ga", 0.25, 0.25, 0.2458], ["Ga", 0.0, 0.5, 0.2458], ["Ga", 0.25, 0.75, 0.2458], ["Ga", 0.5, 0.0, 0.2458], ["Ga", 0.75, 0.25, 0.2458], ["Ga", 0.5, 0.5, 0.2458], ["Ga", 0.75, 0.75, 0.2458], ["As", 0.125, 0.375, 0.2048], ["As", 0.375, 0.125, 0.2048], ["As", 0.125, 0.875, 0.2048], ["As", 0.375, 0.625, 0.2048], ["As", 0.625, 0.375, 0.2048], ["As", 0.875, 0.125, 0.2048], ["As", 0.625, 0.875, 0.2048], ["As", 0.875, 0.625, 0.2048], ["Ga", 0.0, 0.25, 0.1639], ["Ga", 0.25, 0.0, 0.1639], ["Ga", 0.0, 0.75, 0.1639], ["Ga", 0.25, 0.5, 0.1639], ["Ga", 0.5, 0.25, 0.1639], ["Ga", 0.75, 0.0, 0.1639], ["Ga", 0.5, 0.75, 0.1639], ["Ga", 0.75, 0.5, 0.1639], ["As", 0.125, 0.125, 0.1229], ["As", 0.375, 0.375, 0.1229], ["As", 0.125, 0.625, 0.1229], ["As", 0.375, 0.875, 0.1229], ["As", 0.625, 0.125, 0.1229], ["As", 0.875, 0.375, 0.1229], ["As", 0.625, 0.625, 0.1229], ["As", 0.875, 0.875, 0.1229], ["Ga", 0.9985, 0.0011, 0.0836], ["Ga", 0.2539, 0.2489, 0.0822], ["Ga", 0.0036, 0.4972, 0.0813], ["Ga", 0.2522, 0.7495, 0.0819], ["Ga", 0.4948, 0.0063, 0.0803], ["Ga", 0.7509, 0.2472, 0.081], ["Ga", 0.5003, 0.4997, 0.0828], ["Ga", 0.7564, 0.7474, 0.0811], ["As", 0.1281, 0.3645, 0.0406], ["As", 0.3784, 0.1449, 0.0354], ["As", 0.1218, 0.8773, 0.0436], ["As", 0.3848, 0.6296, 0.0408], ["As", 0.613, 0.3681, 0.0395], ["As", 0.8797, 0.1219, 0.0406], ["As", 0.6248, 0.8783, 0.0432], ["As", 0.9018, 0.6367, 0.0392], ["Ga", 0.0254, 0.2165, 0.9984], ["Ga", 0.2385, 0.0112, 0.0049], ["Ga", 0.9854, 0.8171, 0.9922], ["Ga", 0.255, 0.4991, 0.0059], ["Ga", 0.4671, 0.3023, 0.9872], ["Ga", 0.7596, 0.9873, 0.0019], ["Ga", 0.5369, 0.7325, 0.0014], ["Ga", 0.7533, 0.5069, 0.0165], ["O", 0.5221, 0.9013, 0.6824], ["Si", 0.2151, 0.9035, 0.6708], ["Si", 0.317, 0.7038, 0.7204], ["O", 0.6972, 0.0839, 0.9656], ["Si", 0.5088, 0.0979, 0.5745], ["Hf", 0.1834, 0.085, 0.7476], ["Hf", 0.9012, 0.7248, 0.6729], ["O", 0.1711, 0.2424, 0.7303], ["O", 0.345, 0.0641, 0.7672], ["O", 0.6811, 0.7032, 0.451], ["Hf", 0.619, 0.9875, 0.8487], ["O", 0.5184, 0.0261, 0.6148], ["O", 0.6151, 0.0443, 0.7402], ["O", 0.8615, 0.3986, 0.513], ["O", 0.9593, 0.058, 0.916], ["Si", 0.5923, 0.1161, 0.9366], ["O", 0.5339, 0.2401, 0.5798], ["O", 0.1079, 0.4542, 0.6938], ["O", 0.5369, 0.2705, 0.7392], ["O", 0.1855, 0.8035, 0.8592], ["Si", 0.6808, 0.7164, 0.497], ["O", 0.534, 0.243, 0.9448], ["Hf", 0.8938, 0.5523, 0.5342], ["O", 0.9653, 0.8427, 0.5815], ["Si", 0.4182, 0.8962, 0.9433], ["Si", 0.7003, 0.9404, 0.5392], ["O", 0.2839, 0.6366, 0.5188], ["Hf", 0.5044, 0.3293, 0.7977], ["O", 0.356, 0.8515, 0.427], ["O", 0.8828, 0.7154, 0.729], ["O", 0.8311, 0.5122, 0.5861], ["O", 0.996, 0.671, 0.8728], ["O", 0.5895, 0.4626, 0.6772], ["O", 0.2239, 0.4236, 0.9018], ["O", 0.0615, 0.5699, 0.539], ["O", 0.346, 0.3526, 0.669], ["O", 0.3035, 0.299, 0.591], ["O", 0.9819, 0.2452, 0.4675], ["O", 0.0815, 0.7755, 0.5072], ["O", 0.0869, 0.3331, 0.8001], ["O", 0.7498, 0.5274, 0.7257], ["O", 0.642, 0.422, 0.8145], ["Hf", 0.8402, 0.1283, 0.8822], ["O", 0.5008, 0.1396, 0.821], ["Hf", 0.2074, 0.1337, 0.5653], ["O", 0.8262, 0.7071, 0.5098], ["O", 0.5141, 0.9277, 0.8002], ["O", 0.8875, 0.8535, 0.4363], ["Si", 0.0771, 0.0015, 0.9341], ["O", 0.0801, 0.1803, 0.6028], ["O", 0.1594, 0.2238, 0.8563], ["Si", 0.0974, 0.5113, 0.6518], ["O", 0.9222, 0.1875, 0.6606], ["O", 0.7865, 0.3396, 0.4436], ["Si", 0.9441, 0.172, 0.614], ["O", 0.4903, 0.1294, 0.6815], ["O", 0.3961, 0.7957, 0.7444], ["O", 0.7774, 0.4627, 0.9593], ["O", 0.1564, 0.9705, 0.5672], ["Si", 0.1557, 0.6791, 0.5334], ["O", 0.0243, 0.5287, 0.7638], ["O", 0.2146, 0.6566, 0.75], ["O", 0.8383, 0.8623, 0.9836], ["O", 0.3768, 0.0909, 0.5577], ["O", 0.0839, 0.096, 0.7936], ["O", 0.1726, 0.7403, 0.576], ["Si", 0.8765, 0.3752, 0.9345], ["O", 0.6606, 0.748, 0.7388], ["O", 0.4343, 0.3957, 0.5299], ["O", 0.6684, 0.632, 0.9879], ["Hf", 0.4464, 0.4315, 0.7089], ["O", 0.9307, 0.2019, 0.8409], ["O", 0.3204, 0.9063, 0.9758], ["Hf", 0.5103, 0.6932, 0.8894], ["O", 0.4411, 0.4499, 0.6046], ["O", 0.1182, 0.0902, 0.972], ["Si", 0.0987, 0.7045, 0.8432], ["Si", 0.7201, 0.5078, 0.6805], ["O", 0.7832, 0.0047, 0.8434], ["Si", 0.8337, 0.2627, 0.6869], ["Hf", 0.5484, 0.8773, 0.7389], ["Si", 0.7183, 0.5924, 0.9452], ["O", 0.963, 0.3217, 0.9658], ["O", 0.4611, 0.554, 0.4558], ["O", 0.8519, 0.8701, 0.6477], ["Hf", 0.4389, 0.5583, 0.5089], ["O", 0.0089, 0.4293, 0.6264], ["O", 0.3713, 0.3545, 0.8336], ["Si", 0.2927, 0.5066, 0.9318], ["O", 0.9721, 0.4816, 0.4563], ["Hf", 0.0533, 0.37, 0.7402], ["Si", 0.8756, 0.4094, 0.6141], ["Si", 0.4649, 0.0071, 0.6579], ["Si", 0.8569, 0.913, 0.6035], ["O", 0.1642, 0.5799, 0.8254], ["Si", 0.4385, 0.3428, 0.5726], ["O", 0.3848, 0.592, 0.7028], ["O", 0.8649, 0.2801, 0.5957], ["O", 0.0394, 0.6414, 0.6538], ["O", 0.1753, 0.1542, 0.4368], ["O", 0.0227, 0.0144, 0.4655], ["Si", 0.3206, 0.4042, 0.627], ["O", 0.8254, 0.9683, 0.5178], ["O", 0.8067, 0.2806, 0.9097], ["O", 0.8822, 0.0521, 0.6002], ["O", 0.1455, 0.6481, 0.4308], ["O", 0.6109, 0.049, 0.5456], ["O", 0.7596, 0.6219, 0.7928], ["O", 0.5725, 0.6274, 0.8408], ["O", 0.1823, 0.0013, 0.9015], ["Si", 0.588, 0.1585, 0.7147], ["O", 0.6104, 0.5817, 0.9172], ["O", 0.0527, 0.7405, 0.8], ["O", 0.4247, 0.4434, 0.7651], ["Hf", 0.9415, 0.8663, 0.4923], ["O", 0.368, 0.346, 0.4282], ["O", 0.5921, 0.8483, 0.8785], ["Si", 0.6868, 0.5535, 0.8267], ["O", 0.2556, 0.7743, 0.6847], ["O", 0.6353, 0.8449, 0.5115], ["O", 0.9465, 0.4699, 0.9073], ["O", 0.7361, 0.8826, 0.5807], ["O", 0.7904, 0.5496, 0.8596], ["O", 0.2034, 0.5711, 0.962], ["O", 0.3715, 0.5965, 0.907], ["O", 0.5036, 0.7824, 0.9516], ["O", 0.3639, 0.8548, 0.9009], ["Si", 0.0608, 0.2058, 0.8229], ["O", 0.8989, 0.3053, 0.7251], ["Si", 0.7655, 0.6555, 0.748], ["Si", 0.26, 0.9159, 0.8746], ["O", 0.22, 0.5037, 0.6275], ["Si", 0.1079, 0.8587, 0.5904], ["O", 0.3638, 0.4221, 0.968], ["O", 0.6025, 0.62, 0.5196], ["O", 0.3236, 0.9874, 0.8399], ["O", 0.1437, 0.1624, 0.5141], ["O", 0.4865, 0.0187, 0.9381], ["Si", 0.4148, 0.0331, 0.8061], ["Hf", 0.214, 0.3868, 0.847], ["O", 0.3223, 0.9849, 0.654], ["O", 0.647, 0.1085, 0.8925], ["O", 0.0661, 0.8691, 0.9498], ["O", 0.708, 0.2051, 0.6928], ["Si", 0.9025, 0.3636, 0.4694], ["O", 0.8044, 0.3937, 0.6596], ["O", 0.1197, 0.882, 0.6364], ["Si", 0.0856, 0.1483, 0.4721], ["Si", 0.891, 0.5895, 0.8893], ["Si", 0.1123, 0.6247, 0.7793], ["O", 0.7732, 0.6189, 0.6575], ["O", 0.828, 0.6609, 0.9252], ["O", 0.1502, 0.9714, 0.706]]}, "definitions": "The barrier for holes is the channel's valence edge less the insulator's, and that for electrons is the insulator's conduction edge less the channel's. By our own rule, the glass's valence edge passes over one filled level for every 20 anions, which in oxides usually puts it 0.2 to 0.7 eV under the highest, and with nitrogen can put it further. Its conduction edge passes over up to as many empty levels that are spread over fewer than ten atoms.", "run_times": ["r²SCAN and HSE06 on the channel's crystal in our DFT code (8 atoms): 46 s on 16 vCPUs (Intel Xeon).", "melt, quench and vibrations of the glass with PET-MAD, 6 runs (111 atoms): 2,100 to 2,562 s each on 4 vCPUs (AMD EPYC).", "r²SCAN relaxation of the glass in our DFT code, 6 runs (111 atoms): 136 to 384 s each on 16 vCPUs (AMD EPYC, Intel Xeon).", "levels of the glass in our DFT code, once with HSE06 and twice with dielectric-dependent PBE0, 6 runs (111 atoms): 381 to 595 s each on 16 vCPUs (AMD EPYC, Intel Xeon).", "melt and quench of the insulator on the channel with PET-MAD, 10 runs (241 atoms): 856 to 1,447 s each on 16 vCPUs (AMD EPYC, Intel Xeon).", "r²SCAN relaxation of the stack in our DFT code, 10 runs (241 atoms): 224 to 733 s each on 16 vCPUs (AMD EPYC, Intel Xeon)."]}